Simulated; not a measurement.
{"formula": "MnInF3", "space_group": "P-1", "property": "electric field gradients and quadrupole couplings", "method": {"name": "r²SCAN+U+rVV10 (U = 1.7 eV on Mn)", "program": "dft", "known_error": "In our tests on 74 crystals, none a known magnet or with a U, 83 quadrupole couplings lay typically 10% from the measured ones, but small ones can be far off, and in four salts with nearly degenerate d orbitals Fe's Mössbauer splittings were mostly 1.6 to 3 times too large."}, "notes": ["The gradients are for atoms at rest. Vzz is the tensor's principal value of largest size. A coupling is the size of eQVzz/h, for the isotope's tabulated quadrupole moment Q (Stone, IAEA, INDC(NDS)-0833, 2021). A site's number counts its element's sites in the structure's order.", "Spin–orbit coupling is left out, which can move the gradients at and beside In. In our tests it moved some heavy elements' by next to nothing, and Bi's in Bi₂Se₃ by over half.", "The gradients are those of the magnetic state, whose order, uneven filling of the orbitals or slight distortion can give a site a gradient or an asymmetry that the structure's symmetry forbids. Where it makes a site's atoms differ, the largest is given. An NQR line leaves out the hyperfine field of that order, which would split it.", "The remaining notes are on the crystal's structure and ground state.", "In our tests on five chlorides and bromides, the gap in r²SCAN with a U was up to 1.5 eV too narrow. We have tested no fluoride, whose gap may be several eV too narrow.", "r²SCAN+U+rVV10 can choose the wrong magnetic order, or give one to a crystal that really has none."], "caution": "The crystal's structure or ground state is in some doubt; see the notes after the results.", "structure": {"cell": {"a": 4.272, "b": 5.878, "c": 6.909, "alpha": 98.72, "beta": 92.99, "gamma": 109.55}, "sites": [["Mn", "2i", 0.1203, 0.2687, 0.4209], ["In", "2i", 0.3852, 0.7628, 0.1047], ["F", "2i", 0.0489, 0.893, 0.3295], ["F", "2i", 0.0711, 0.3636, 0.146], ["F", "2i", 0.3416, 0.6496, 0.554]], "relaxed_in": "r²SCAN+U+rVV10 (U = 1.7 eV on Mn)", "starting_structure": "a calculated one from the Alexandria database"}, "values": {"sites": {"Mn": {"Vzz_1e21_V_per_m2": -2.44, "asymmetry": 0.7, "isotope": "55Mn", "quadrupole_coupling_size_MHz": 19.5, "highest_NQR_line_MHz": 5.42}, "In": {"Vzz_1e21_V_per_m2": -7.26, "asymmetry": 0.59, "Vzz_axis": "at 27° to its shortest bond (to F)", "isotope": "115In", "quadrupole_coupling_size_MHz": 136, "highest_NQR_line_MHz": 21.9}, "F1": {"Vzz_1e21_V_per_m2": -5.11, "asymmetry": 0.04}, "F2": {"Vzz_1e21_V_per_m2": -5.02, "asymmetry": 0.66}, "F3": {"Vzz_1e21_V_per_m2": -4.99, "asymmetry": 0.78}}}, "ground_state": {"method": "r²SCAN+U+rVV10", "program": "dft", "energy_above_hull_meV_per_atom": 88, "magnetic_order": "antiferromagnetic"}, "notes_on_the_results": {"notes": ["By Löwdin's projections, In's p orbital along the axis of Vzz holds 0.36 electrons, and the two across it 0.27 each on average. These counts move charge from anions to cations, so they compare only between sites with like neighbours, and to about 0.03 electron. In our tests an imbalance of under 0.2 electron followed the gradient poorly.", "The remaining notes are on the crystal's structure and ground state.", "The crystal's relaxation began in space group C2/m with 10 atoms in the primitive cell, and didn't keep that symmetry.", "Another structure of this formula, one from the Materials Project in space group R3m, lies 33 meV per atom below the crystal."]}, "run_times": {"this_property": ["r²SCAN+U+rVV10 single point with electric field gradients (20 atoms, 120 k-points, spin-polarised): 31 s on 16 vCPUs (AMD EPYC).", "r²SCAN+U+rVV10 single point (20 atoms, 120 k-points, spin-polarised): 40 s on 16 vCPUs (AMD EPYC).", "Together these used 19 vCPU-minutes."]}}